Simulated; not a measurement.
{"formula": "Cs3AcU2S9", "space_group": "P-3m1", "property": "band gap", "method": {"name": "HSE06, without phonons or spin–orbit coupling, but for the values that name the coupling", "program": "dft", "known_error": "In our three tests on gaps that end in an empty f level, HSE06 without spin–orbit coupling lay 0 to 1.1 eV above the measured optical gap."}, "notes": ["The change that spin–orbit coupling makes to the gap is from HSE06 made self-consistent with it.", "The remaining notes are on the crystal's structure and ground state.", "The ground state's two gaps alone don't show whether spin–orbit coupling has inverted the bands."], "values": {"band_gap_eV": 1.36, "gap_type": "indirect", "valence_top_at": "A", "conduction_bottom_at": "Γ", "least_direct_gap_eV": 1.48, "least_direct_gap_at": "A", "band_gap_with_spin_orbit_eV": 1.1, "least_direct_gap_with_spin_orbit_eV": 1.13}, "structure": {"cell": {"a": 7.533, "c": 9.304}, "sites": [["Cs", "1a", 0, 0, 0], ["Cs", "2d", "1/3", "2/3", 0.3351], ["Ac", "1b", 0, 0, 0.5], ["U", "2d", "1/3", "2/3", 0.8434], ["S", "3e", 0.5, 0, 0], ["S", "6i", 0.178, 0.822, 0.6884]], "relaxed_in": "r²SCAN+rVV10", "starting_structure": "a calculated one from the Alexandria database"}, "ground_state": {"method": "r²SCAN+rVV10", "program": "dft", "energy_above_hull_meV_per_atom": 57, "band_gap_eV": 0.76, "band_gap_with_spin_orbit_eV": 0.47, "magnetic_order": "none"}, "run_times": {"this_property": ["HSE06 single point with band energies (15 atoms, 36 k-points, bands at 3 k-points): 3.0 min on 32 vCPUs (Intel Xeon).", "HSE06 single point with band energies (15 atoms, 9 k-points, bands at 4 k-points): 2.5 min on 16 vCPUs (Intel Xeon).", "HSE06+SOC single point with band energies (15 atoms, 36 k-points, bands at 1 k-point): 42 min on 32 vCPUs (Intel Xeon).", "Together these used 25 vCPU-hours."]}}